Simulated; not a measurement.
{"material": "A free film of antipolar orthorhombic (Pbca) HfO2 with (010) faces, 6 layers of cations thick, at its crystal's own lattice, with 2 × (O replaced by 2 F) on each face of the cell", "series": ["A free film of antipolar orthorhombic (Pbca) HfO2 with (010) faces, 6 layers of cations thick, at its crystal's own lattice, with both faces ended alike. What changes is the ending.", "A free film of a compound in the phase antipolar orthorhombic (Pbca) with (010) faces, 6 layers of cations thick, at its crystal's own lattice, with 2 × (O replaced by 2 F) on each face of the cell. What changes is the compound."], "method": "Plane-wave PAW DFT in VASP 6.6.1, with static nuclei and a 600 eV cutoff, on a neutral periodic film of Hf24O44F8 with 14 Å of vacuum and a dipole correction. It was cut from the crystal's r²SCAN+rVV10 structure (indexed on a cell of 9.976, 5.215 and 5.042 Å at 90.0°, 90.0° and 90.0°), with a face of 5.042 × 9.976 Å at 90.0°. Energies are on a 2×1 k-mesh that is shifted off Γ. Levels are on a 2×2 one with Γ, which can miss a band's edge, and so are HSE06's energies, as differences from r²SCAN+rVV10's. One-shot HSE06 is HSE06's energy and levels on r²SCAN+rVV10's orbitals, without self-consistency. There is no vibrational energy, substrate or electrode. The learned potential PET-MAD, with an electrostatic term of ours, relaxed 2116 arrangements of a face on 5 cuts of the crystal, with the inside held, and then 95 whole films. With its steps, r²SCAN+rVV10 relaxed 1 structure. No larger cell was searched, and no other phase unless the film fell into it. Every atom was free, with no symmetry. The other functionals' values are single points on that structure and on its crystal's. By our own marks, a film keeps its phase if at most a twentieth of its middle layers' bonds break, as few are new, and as vectors they lie within 0.35 Å of the crystal's on average. A bond that moves by over 1.2 Å counts as broken.", "known_errors": ["We have no measured energy for this sort of ending.", "The crystals' ionisation energies in HSE06, one-shot or self-consistent, against 9 from photoemission on oxides and GaN: 7% off on average (our mark is 10%), and 3 are too large in size; the changes between them are 71% off (mark 50%), and 24 of 27 go the right way. This missed our marks.", "A search with twice the effort, from another seed, found a lower form, by over 0.02 J/m², in 3 of 34 films with an ending or moved ions that keep their phase. The largest gain was 0.09 J/m², or 8% of their mean surface energy.", "The records give the forms so found, but a film with no such start may have missed as much.", "In PBEsol, Quantum ESPRESSO's energies for each area differ from VASP's by 1.1% on average, in 82 of our bare films.", "On average over the 348 of our bare HfO2 films that had both, one-shot HSE06 differs from self-consistent HSE06 by 0.3% in the energy for each area, +0.05 eV (+0.6%) in the ionisation energy and +0.13 eV (+2.5%) in the gap.", "Another code, our DFT code, with its own PAW files, puts the polar, antipolar and tetragonal crystals' r²SCAN+rVV10 energies over the monoclinic's within 2.1 meV per cation of VASP's, and within 3.5%."], "doubts": ["Some of these results are doubtful; see the notes after them."], "thickness_at_the_crystal's_density_nm": 1.56, "r²SCAN+rVV10_phase": "Of the 84 bonds that its middle has as cut, it has broken 0, and it has made 0 new. As vectors they lie 0.02 Å from the crystal's. The coordination there is 6.9. So it keeps its phase.", "energies": {"about": "The film's energy over that of its crystal and the gases, for the area of its two faces, so it's their mean. The cell takes up 8 HF and gives off 4 H2O, as free molecules at 0 K.", "surface_energy_J_per_m2": {"r²SCAN+rVV10": 0.162, "r²SCAN": -0.05, "PBEsol": 0.029, "LDA": 0.071, "one-shot HSE06": -0.058}, "the_compound's_usual_phase": "monoclinic (P2₁/c)", "the_film's_energy_over_that_phase's_crystal_and_the_gases_meV_per_cation": {"r²SCAN+rVV10": 66.4, "r²SCAN": 31.1, "PBEsol": 50.0, "LDA": 47.5, "one-shot HSE06": 41.7}, "its_own_crystal's_part_of_that_meV_per_cation": {"r²SCAN+rVV10": 24.0, "r²SCAN": 44.1, "PBEsol": 42.3, "LDA": 28.9, "one-shot HSE06": 56.9}, "coverage": "3.98 × (O replaced by 2 F) per nm²", "energy_of_the_change_from_the_bare_film_eV": {"for": "each (O replaced by 2 F)", "r²SCAN+rVV10": -3.243, "r²SCAN": -3.142, "PBEsol": -2.799, "LDA": -3.082, "one-shot HSE06": -2.855, "methods_agree_on_the_sign": "yes"}}, "r²SCAN+rVV10_stress": {"about": "The film's stress beyond its crystal's, as the mean of its two faces. It's positive where a face would shrink, and x is along the cell's first axis.", "surface_stress_N_per_m": {"xx": -0.24, "yy": -0.16, "xy": 0.0}}, "levels_eV": {"the_top's_vacuum_over_the_bottom's": {"r²SCAN+rVV10": 0.0, "r²SCAN": 0.0, "PBEsol": 0.0, "LDA": 0.0}, "about_the_edges": "Against the vacuum beside each face. The film's own edges are its last filled and first empty levels, wherever in the film they lie. The crystal's edges are those of the bulk, placed by the mean potential at the middle layers' cations, so they leave out surface states and confinement.", "the_film's_own_edges": {"r²SCAN+rVV10": {"top": {"ionisation_energy": 8.24, "electron_affinity": 3.43}, "bottom": {"ionisation_energy": 8.24, "electron_affinity": 3.43}, "gap": 4.81}, "one-shot HSE06": {"top": {"ionisation_energy": 9.0, "electron_affinity": 2.94}, "bottom": {"ionisation_energy": 9.0, "electron_affinity": 2.94}, "gap": 6.06}}, "the_crystal's_edges": {"r²SCAN+rVV10": {"top": {"ionisation_energy": 8.37, "electron_affinity": 3.44}, "bottom": {"ionisation_energy": 8.37, "electron_affinity": 3.44}, "gap": 4.92}, "one-shot HSE06": {"top": {"ionisation_energy": 9.13, "electron_affinity": 2.95}, "bottom": {"ionisation_energy": 9.12, "electron_affinity": 2.94}, "gap": 6.18}}, "change_in_the_crystal's_ionisation_energy_from_the_bare_film_as_the_faces'_mean": {"r²SCAN+rVV10": -0.92, "one-shot HSE06": -0.92, "methods_agree_on_the_sign": "yes"}}, "r²SCAN+rVV10_structure": {"about": "Coordinations are Hoppe's effective ones, with their weighted bond lengths. An anion's charge is Bader's, with its hydrogens'. A face's anions are those down to 1.2 Å under its outer layer of cations.", "space_group_within_0.05_A": "Pca2_1", "its_cut_leaves_two_like_faces": true, "the_crystal": {"coordination": 6.9, "bond_A": 2.132, "bader_charge_e": 2.66, "anions": ["8 O on 3 cations at 2.10 Å, -1.32 e", "8 O on 4 cations at 2.17 Å, -1.34 e"]}, "layers_of_cations_from_the_top": {"coordination": [6.1, 6.9, 6.9, 6.9, 6.9, 6.1], "bond_A": [2.08, 2.132, 2.132, 2.132, 2.132, 2.08], "bader_charge_e": [2.68, 2.66, 2.66, 2.66, 2.66, 2.68]}, "spacings_between_them_A": [2.58, 2.616, 2.603, 2.616, 2.58], "their_changes_from_the_crystal's_percent": [-1.1, 0.3, -0.2, 0.3, -1.1], "each_face's_anions_and_any_foreign_ones_inside": {"top": ["4 F on 2 cations at 2.13 Å, -0.74 e", "2 O on 2 cations at 1.95 Å, -1.22 e", "2 O on 3 cations at 2.10 Å, -1.33 e"], "bottom": ["4 F on 2 cations at 2.13 Å, -0.74 e", "2 O on 2 cations at 1.95 Å, -1.22 e", "2 O on 3 cations at 2.10 Å, -1.33 e"]}, "cell_A": [[5.042, 0.0, 0.0], [0.0, 9.976, 0.0], [0.0, 0.0, 29.4]], "fractional_positions": {"F": "0.0122 0.5287 0.7614; 0.4872 0.0287 0.7614; 0.5146 0.4637 0.7613; 0.9848 0.9637 0.7613; 0.4847 0.9636 0.2387; 0.0147 0.4636 0.2387; 0.9871 0.0287 0.2386; 0.5122 0.5287 0.2386", "O": "0.5485 0.7535 0.7492; 0.9510 0.2535 0.7492; 0.4144 0.2151 0.6986; 0.0851 0.7151 0.6986; 0.4909 0.4820 0.6781; 0.0085 0.9820 0.6781; 0.5049 0.9721 0.6756; 0.9945 0.4721 0.6756; 0.8896 0.2136 0.6564; 0.6098 0.7136 0.6564; 0.3706 0.2912 0.6105; 0.1288 0.7912 0.6105; 0.9896 0.5237 0.5913; 0.5098 0.0237 0.5913; 0.0099 0.0254 0.5862; 0.4896 0.5254 0.5862; 0.6312 0.7915 0.5666; 0.8682 0.2915 0.5666; 0.3721 0.2105 0.5223; 0.1273 0.7105 0.5223; 0.4986 0.4775 0.5017; 0.0007 0.9775 0.5017; 0.5007 0.9775 0.4983; 0.9986 0.4775 0.4983; 0.8721 0.2105 0.4777; 0.6273 0.7105 0.4777; 0.3682 0.2915 0.4334; 0.1311 0.7915 0.4334; 0.5098 0.0254 0.4138; 0.9896 0.5254 0.4138; 0.0098 0.0237 0.4087; 0.4896 0.5237 0.4087; 0.6288 0.7912 0.3896; 0.8705 0.2912 0.3895; 0.1098 0.7136 0.3436; 0.3896 0.2136 0.3436; 0.4945 0.4720 0.3244; 0.0049 0.9721 0.3244; 0.5084 0.9820 0.3220; 0.9909 0.4820 0.3219; 0.5850 0.7150 0.3014; 0.9144 0.2151 0.3014; 0.0484 0.7535 0.2508; 0.4510 0.2535 0.2508", "Hf": "0.2200 0.3766 0.7247; 0.2794 0.8766 0.7246; 0.7641 0.1122 0.7174; 0.7353 0.6122 0.7174; 0.2541 0.1152 0.6396; 0.2453 0.6152 0.6396; 0.7617 0.8832 0.6269; 0.7377 0.3832 0.6269; 0.2414 0.3855 0.5505; 0.2580 0.8855 0.5505; 0.7483 0.1157 0.5381; 0.7511 0.6157 0.5381; 0.2483 0.1157 0.4619; 0.2510 0.6157 0.4619; 0.7580 0.8855 0.4495; 0.7414 0.3855 0.4495; 0.2377 0.3832 0.3731; 0.2617 0.8832 0.3731; 0.7453 0.6151 0.3604; 0.7541 0.1151 0.3604; 0.2641 0.1121 0.2827; 0.2353 0.6121 0.2827; 0.7793 0.8765 0.2754; 0.7200 0.3766 0.2753"}}, "notes_on_the_results": {"doubts": ["The bare film that its change counts from is only metastable, 0.07 J/m² over one that has left the phase, in r²SCAN+rVV10."]}, "run_times": ["a crystal's r²SCAN+rVV10 relaxation in VASP, with steps from PET-MAD, 2 runs (12 to 24 atoms): 473 to 482 s each on 16 vCPUs (AMD EPYC).", "a search of the faces with the learned potential PET-MAD, 14 runs (72 to 76 atoms): 175 to 1,153 s each on 16 vCPUs (AMD EPYC, Intel Xeon).", "a film's r²SCAN+rVV10 relaxation in VASP, with steps from PET-MAD, 5 runs (72 to 76 atoms): 601 to 1,140 s each on 16 vCPUs (AMD EPYC).", "relaxations with the learned potential PET-MAD, 5 runs (72 to 76 atoms): 34 to 70 s each on 8 vCPUs (AMD EPYC, Intel Xeon).", "a film's single points in VASP, in r²SCAN+rVV10, r²SCAN, PBEsol and the LDA, with Bader's charges by critic2, 2 runs (72 to 76 atoms): 1,752 to 1,761 s each on 16 vCPUs (AMD EPYC).", "a film's one-shot HSE06 single point in VASP, after one in r²SCAN+rVV10, 2 runs (72 to 76 atoms): 1,188 to 1,348 s each on 32 vCPUs (AMD EPYC).", "a crystal's single points in VASP, in r²SCAN+rVV10, r²SCAN, PBEsol and the LDA, with Bader's charges by critic2 (24 atoms): 332 s on 8 vCPUs (AMD EPYC).", "a crystal's one-shot HSE06 single point in VASP, after one in r²SCAN+rVV10, 2 runs (24 atoms): 238 to 367 s each on 16 vCPUs (AMD EPYC).", "a crystal's single points in VASP, in r²SCAN+rVV10, r²SCAN, PBEsol and the LDA, with Bader's charges by critic2, 2 runs (12 to 24 atoms): 176 to 325 s each on 16 vCPUs (AMD EPYC).", "a crystal's one-shot HSE06 single point in VASP, after one in r²SCAN+rVV10 (12 atoms): 135 s on 8 vCPUs (AMD EPYC).", "a molecule's r²SCAN+rVV10 relaxation in VASP, and its single points in the other functionals, 2 runs (2 to 3 atoms): 457 to 496 s each on 16 vCPUs (AMD EPYC)."]}